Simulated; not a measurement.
{"step": "H2* + Cl* → HCl* + H*", "face": "D0₂₃-ZrAl₃(110)", "about": "Part of a network of reactions for the thermal atomic layer deposition of ZrAl3 on itself. The slab was cut from the crystal at rev-vdW-DF2's lattice (a = 4.007, c = 17.296 Å), and is 8.6 Å thick, with its lowest 57% of atoms held and Al outermost. In rev-vdW-DF2 it had the lowest surface energy of 26 endings of 5 low-index faces that aren't polar, each in its smallest cell, at chemical potentials midway between those of the film's equilibria with its two neighbouring solids. In rev-vdW-DF2's tests of this slab with Cl, CO and an adatom, a finer k-mesh than the energies' moved an energy of adsorption by up to 0.03 eV (1.9%), a wider cell (where the site was the same) by 0.01 eV (0.7%), and more held layers by 0.05 eV (3.6%), where the percentages are of those energies' mean size. The film is taken to be this form of the crystal, though it may grow in another, or be amorphous.", "method": "Plane-wave PAW DFT in our DFT code. rev-vdW-DF2 made the structures and vibrations, from starts that learned potentials proposed, and r²SCAN+rVV10, optB88-vdW and RPBE are single points on those structures. optB88-vdW is close kin to rev-vdW-DF2, so their agreement shows little, and RPBE has no dispersion, so it binds large fragments too weakly. A star marks what is adsorbed. Each fragment is alone in its cell on a clean face, where a film that grows is crowded and rough. Energies are electronic, with no zero-point energy unless they say so. The slab is Al66Zr18, with its lowest 48 atoms held, in a cell of 1.47 nm² by 25 Å, with a dipole correction. Its k-mesh is 2×2 shifted for structures and 3×3 shifted for energies, which are extrapolated from a Gaussian smearing of 0.2 eV. Each energy had a search for lower electronic states. rev-vdW-DF2's also tested for a magnet, and the other methods have spin only where it found one. Wavenumbers are with the slab held still, so by the reduced mass the stretch of a bond to one of its atoms is too low, by up to about half where that atom is much the lighter. Reactants and products are each at their lowest found, and apart, from runs that aren't among those timed here. For a metal complex that any cycle doses, a whole silane, H2, O2, O3 and N2O, that is only among the forms in which it lands from the gas. Atoms count as bonded within 1.22 times the sum of their covalent radii plus 0.1 Å, and hollows of different stacking aren't told apart.", "search": "The learned potential PET-MAD began 18 scans and 40 guesses with the bonds half made, and refined the lowest, which it also tried at 24 other places. Another learned potential climbed from 32 copies of the lowest tops. DFT tried 3 of the lowest paths, and a lower one may exist. Moves between sites and conformers are taken to be faster than the step. One calculator jumped between all these structures, which is the likely cause of any warning on its trajectory's energy.", "known_errors": ["Against 15 barriers of small molecules on Ru, Rh, Ir and NiAl, derived from measurements (three are those of functionals that match molecular beams, one of them RPBE), the mean absolute error was 0.41 eV (46% of the mean size) in rev-vdW-DF2, 0.50 (55%) in r²SCAN+rVV10, 0.35 (39%) in optB88-vdW and 0.16 (18%) in RPBE. On average rev-vdW-DF2 put the 7 from the gas 0.56 eV (77%) too low, the 5 splittings on the surface 0.29 eV (31%) too low and the 3 recombinations 0.28 eV (22%) too high. In rev-vdW-DF2, 29 differences between them of over 0.2 eV (0.87 on average) were 58% off, and 86% had the right sign. So rev-vdW-DF2 missed our pass mark (0.2 eV and 25%, with differences under 50% off and 85% right in sign). RPBE met it. Trends between faces are barely tested. No measured case had a halogen, a precursor or a large ligand, or was on Mo or a silicide.", "A random 162 steps were searched again on PET-MAD alone, about three times as hard and from another seed. In rev-vdW-DF2 its top was over 0.1 eV lower (about 14% of a typical barrier) in 24, and that much higher in 11. Only 10 of the lower ones were converged saddles that lead to the products, and those were at most 0.5 eV lower.", "As a test of the program alone, VASP made r²SCAN+rVV10 single points on the same structures for 1099 steps of smaller fragments without spin. Its barriers differed from our DFT code's by a mean 0.004 eV (0.6% of their mean size), and by at most 0.03."], "outcome": "The top is a saddle that was converged on DFT's forces, with a negative curvature along its mode. DFT relaxations from its two sides gave the structures before and after it. Those could stop at 0.05 eV/Å, so either may be a shelf and no true minimum. It's the highest point of a path of several stages, not all of which DFT followed.", "top_above_the_reactants_eV": {"rev-vdW-DF2": 1.49, "r²SCAN+rVV10": 1.57, "optB88-vdW": 1.57, "RPBE": 1.59, "range": "0.10 eV, 6% of their mean size (0.08 eV without RPBE)"}, "reaction_energy_eV": {"rev-vdW-DF2": 1.34, "r²SCAN+rVV10": 1.38, "optB88-vdW": 1.39, "RPBE": 1.29, "range": "0.10 eV, 7% of their mean size (0.05 eV without RPBE)", "signs": "agree"}, "rates": {"about": "By transition-state theory, at kT/h over the highest in free energy of the top and the two sides, with no tunnelling, diffusion or count of equivalent paths. Where two fragments meet, a constant is per site, and is to be multiplied by both coverages. The adsorbate's atoms vibrate harmonically on a rigid slab, with imaginary modes and those under 50 cm⁻¹ raised to that, which understates the entropy of what is loosely bound.", "°C": [200, 300, 400], "forward": {"rev-vdW-DF2_zero_point_change_to_the_top_eV": -0.03, "rev-vdW-DF2_prefactor_over_the_top_at_300_°C_per_s": "1.7e+10", "log10_rate_constant_per_s": {"rev-vdW-DF2": [-5.1, -2.6, -0.8], "r²SCAN+rVV10": [-6.0, -3.3, -1.4], "optB88-vdW": [-6.0, -3.3, -1.4], "RPBE": [-6.3, -3.5, -1.6], "range": [1.2, 0.9, 0.8], "range_without_RPBE": [0.9, 0.7, 0.6]}}, "backward": {"rev-vdW-DF2_zero_point_change_to_the_top_eV": -0.05, "rev-vdW-DF2_prefactor_over_the_top_at_300_°C_per_s": "3.6e+11", "log10_rate_constant_per_s": {"rev-vdW-DF2": [10.6, 10.7, 10.9], "r²SCAN+rVV10": [10.1, 10.3, 10.5], "optB88-vdW": [10.3, 10.5, 10.6], "RPBE": [8.9, 9.3, 9.6], "range": [1.7, 1.4, 1.3], "range_without_RPBE": [0.5, 0.4, 0.4]}}}, "in_rev-vdW-DF2": {"apart": {"H2*": "no bond to the slab", "Cl*": "Cl to 2 Al", "HCl*": "no bond to the slab", "H*": "H to 2 Al"}, "along_the_path": {"before": {"eV_against_the_top_on_the_structures_mesh": -0.96, "parting_H1–H2_Å": 0.9, "forming_H2–Cl3_Å": 2.76, "bonded": "H to 1 Zr (×2); Cl to 1 Al"}, "top": {"eV_against_the_top_on_the_structures_mesh": 0.0, "parting_H1–H2_Å": 1.24, "forming_H2–Cl3_Å": 1.44, "bonded": "H to 1 Al and 1 Zr; Cl to 1 Al"}, "after": {"eV_against_the_top_on_the_structures_mesh": -0.04, "parting_H1–H2_Å": 1.68, "forming_H2–Cl3_Å": 1.32, "bonded": "H to 1 Al and 1 Zr"}}, "at_the_top": {"bonds_to_the_slab_Å": {"H1–Al(s)": [1.93], "H1–Zr(s)": [2.08], "Cl3–Al(s)": [2.63]}, "own_bonds_Å": {"H2–Cl3": 1.44}, "bader_charge_e": -0.84, "bader_charges_e": {"H1": -0.62, "H2": 0.3, "Cl3": -0.52}, "work_function_eV": {"clean": 4.21, "with_it": 4.29}, "d_band_centre_of_the_bonded_atoms_when_clean_eV": 1.24, "largest_move_of_a_slab_atom_Å": 0.14, "wavenumbers_cm-1": "268i 54 97 325 445 644 726 1011 1439", "structure_Å": "H1 0.00 0.00 0.53; H2 0.83 -0.42 1.34; Cl3 1.90 -0.81 2.23; Zr(s) 0.03 -0.71 -1.43; Al(s) -0.45 1.81 0.02; Al(s) 2.68 -1.29 -0.24"}}, "run_times": ["a search for a fragment's poses with the learned potential PET-MAD (86 atoms): 144 s on 16 vCPUs (AMD EPYC).", "a search for a step's saddles with the learned potential PET-MAD (87 atoms): 1,005 s on 16 vCPUs (Intel Xeon).", "rev-vdW-DF2 search for a saddle and its ends in our DFT code, with the learned potential PET-MAD choosing the steps, 2 runs (87 atoms): 1,073 to 1,331 s each on 16 vCPUs (Intel Xeon).", "rev-vdW-DF2 relaxation of a slab in our DFT code (84 atoms): 34 s on 16 vCPUs (Intel Xeon).", "rev-vdW-DF2 single point on a slab in our DFT code, with a search for lower electronic states, 3 runs (84 to 87 atoms): 63 to 775 s each on 16 vCPUs (AMD EPYC, Intel Xeon).", "r²SCAN+rVV10 single point on a slab in our DFT code, with a search for lower electronic states, 2 runs (84 to 87 atoms): 99 to 209 s each on 16 vCPUs (AMD EPYC, Intel Xeon).", "optB88-vdW single point on a slab in our DFT code, with a search for lower electronic states, 2 runs (84 to 87 atoms): 56 to 89 s each on 16 vCPUs (AMD EPYC, Intel Xeon).", "RPBE single point on a slab in our DFT code, with a search for lower electronic states, 2 runs (84 to 87 atoms): 31 to 60 s each on 16 vCPUs (AMD EPYC, Intel Xeon).", "searches for saddles and their ends with a learned potential, and not DFT (87 atoms): 26 s on one shared H100.", "rev-vdW-DF2 force constants of an adsorbate by finite differences in our DFT code (87 atoms): 169 s on 16 vCPUs (AMD EPYC)."]}